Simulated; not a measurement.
{"property": "formation energy and charge levels of a defect in a 2D semiconductor or insulator", "host": "monolayer WSe₂ (2H)", "formula": "WSe2", "defect": "K on a site of W", "symbol": "K_W", "series": ["Atoms on a site of W, in monolayer WSe₂, with what is put in changing", "Monolayers with K on the site of a cation, with the host changing"], "method": "Plane-wave PAW DFT in our DFT code, on a free-standing monolayer that repeats only in its plane, with no symmetry and no vibrations. r²SCAN+rVV10 made 69 rough relaxations in a cell of 48 sites at one k-point, from different sites, remade bonds, random moves and net spins, and from the lowest neutral shapes among 120 relaxations in a learned potential. The search had no starts from the learned potential PET-MAD. In 3,051 other cases its starts gave a neutral form over 0.1 eV (4% of a typical gap) below the other first starts' in 1.0%, and such a form of another defect in 2.4%. That test covered only neutral states. r²SCAN+rVV10 relaxed the lowest few at each charge in the main cell of 108 sites at Γ, and HSE06, which has no dispersion here, relaxed the lowest few of those, and each charge's shape at the next. r²SCAN+rVV10 also tried HSE06's lowest. rev-vdW-DF2 relaxed only r²SCAN+rVV10's lowest, or failing that HSE06's. Each of these three functionals has its own lattice, which is held. Forces were brought under 0.025 eV/Å. The charges from −2 to +2 were tried. The screened hybrid is a single point on HSE06's structure. It is r²SCAN with a share of exact exchange that follows the sheet's calculated screening, from 6% at short range to 100% at long range. Spin–orbit coupling is only in the values that name it, which are single points with any moment along the normal. Each listed charge's lowest state in the main cell was tested by our DFT code's search for lower electronic states. A charged cell is corrected to a lone defect by our own form of the dielectric-slab correction (after Komsa and others, Phys. Rev. X 4, 031044), with r²SCAN+rVV10's static polarisabilities and the far atoms' potentials.", "lab_check_and_known_error": "This kind missed its lab check for levels, sites and ionisation energies, and passed it for the type of doping. The levels were measured by tunnelling in Mo and W dichalcogenides on substrates, while these sheets are free, and are themselves uncertain by 0.1 to 0.35 eV. With spin–orbit shifts added, HSE06's one-electron levels missed 21 measured depths by 0.30 eV on average (14% of the gap, against a mark of 10%), mostly by being shallower, and ordered 87% of clearly different pairs rightly. Its charge transition levels missed 12 by 0.29 eV (15%), the screened hybrid's by 0.27 (14%), and both ordered only 55% rightly. HSE06 had the measured type of doping in 24 of 26 cases, and the site, shape or spin in 10 of 14, some of them measured on thicker crystals, and two hosts' ionisation energies missed by 3% on average. Before doubtful measurements were set aside those were 25 of 29, 10 of 15 and, for three hosts, 6%. No formation energy was checked against a measurement. In r²SCAN+rVV10, and mostly in Mo and W dichalcogenides, a cell about twice as large moved formation energies and levels by 0.02 eV on average (under 1% of the mean energy or gap), though a shallow carrier's can move by 0.2. In that functional VASP repeated 49 formation energies to 0.02 eV on average (0.7% of their mean size), and 99 levels to under 0.01 eV (0.3% of the gap). In 59 cases from across this kind, a search with three times the starts found an HSE06 state that was over 0.1 eV lower (4% of a typical gap) at 10 of 195 charges, by up to 0.85 eV, though at none in a Mo or W dichalcogenide.", "definitions": "A defect counts as named while its guests stay near their sites and no other atom leaves its own by most of a bond. Other defects of the same atoms, such as swaps, weren't searched in full. Charge transition levels are thermodynamic, between the lowest shapes and spins found at each charge, and include the weakly screened energy of charging a sheet in vacuum. Of the band gaps, only the screened hybrid's and G₀W₀'s have that energy too, so a level just beyond another method's edge (a negative depth) can be inside a free sheet's gap. The screened hybrid's depths can be a few tenths of an eV too large, as its gap is mostly wider than G₀W₀'s and lacks spin–orbit coupling. A substrate or a dielectric would narrow the gap, and make donors and acceptors shallower. A carrier spreads over the cell if its mean weight on the outer half of the atoms is over 60% of that on all. A charge that is only such a carrier isn't counted, and a method that doesn't hold a charge has no value for its levels. A defect that is positive at mid-gap acts as a donor, and one that is negative as an acceptor, while a neutral one may still be a deep trap. There two charges are given where a level lies within 0.1 eV, and a neutral defect's spread carrier counts as given up. The screening length is 2π times the in-plane polarisability. One-electron levels are Kohn–Sham eigenvalues above that method's valence band, aligned by the far atoms with no charge correction. They're among the ten bands on either side of the last filled one, less those that spread over the cell. Without spin or spin–orbit coupling each holds two electrons. HSE06's solid reservoirs have r²SCAN+rVV10's cells, which are scaled to its own minimum unless they hold layers, chains or molecules. In a limit that is rich in one of the host's elements, the monolayer sets the other's, and no further compound is considered. A method in which the monolayer is unstable against its elements has no such limits. Heights count from the bent sheet, and nearest atoms are in Å from the defect's middle, with z along the normal. Moments are Hirshfeld's. A small v is a vacancy.", "notes": ["In HSE06 neutral K_W is metastable, since the neutral vacancy and a neutral adatom of K far from it, each from its own search, are together 0.26 eV lower. No barrier between them was calculated.", "K_W(-1) has another spin within 0.05 eV in HSE06, so its spin is undecided.", "At the charge +2, r²SCAN+rVV10 didn't hold a further hole at the defect.", "In HSE06 the charge -2 is stable over less than 0.15 eV, which is within the method's error."], "host_values": {"lattice_constants_Å": {"HSE06": [3.287], "r²SCAN+rVV10": [3.299], "rev-vdW-DF2": [3.304]}, "bonds_in_HSE06_Å": {"W–Se": [2.52]}, "band_gap_eV": {"HSE06": 2.08, "screened hybrid": 2.58, "r²SCAN+rVV10": 1.7, "rev-vdW-DF2": 1.6, "r²SCAN+rVV10 with spin–orbit coupling": 1.41, "G₀W₀ from r²SCAN, on HSE06's structure": 2.35}, "valence_band_from_the_vacuum_eV": {"HSE06": -5.47, "screened hybrid": -5.77, "r²SCAN+rVV10": -5.34, "rev-vdW-DF2": -5.31, "r²SCAN+rVV10 with spin–orbit coupling": -5.09}, "static_screening_length_in_r²SCAN+rVV10_Å": 44.1, "formation_energy_eV_per_formula_unit": {"HSE06": -1.94, "r²SCAN+rVV10": -1.62, "rev-vdW-DF2": -1.48}}, "formation_energy_when_neutral_eV": {"from bcc K and bcc W": {"HSE06": 6.29, "r²SCAN+rVV10": 5.39, "rev-vdW-DF2": 5.29}, "on the two limits": "They are lower bounds, since a guest's own compounds with the host's elements may form first, which can raise them by several eV.", "W-rich, with K from bcc K": {"HSE06": 6.29, "r²SCAN+rVV10": 5.39, "rev-vdW-DF2": 5.29}, "Se-rich, with K from bcc K": {"HSE06": 4.35, "r²SCAN+rVV10": 3.77, "rev-vdW-DF2": 3.81}}, "charge_with_the_Fermi_level_at_mid_gap": {"HSE06": "-1", "screened hybrid": "-1", "r²SCAN+rVV10": "0 or -1", "rev-vdW-DF2": "0 or -1"}, "charges_stable_within_the_gap": {"HSE06": [1, 0, -1, -2], "screened hybrid": [1, 0, -1, -2]}, "charge_transition_levels": [{"transition": "(+1/0)", "from_the_vacuum_eV": {"HSE06": -5.31, "screened hybrid": -5.34, "r²SCAN+rVV10": -5.33, "rev-vdW-DF2": -5.32, "r²SCAN+rVV10 with spin–orbit coupling": -5.32}, "above_the_valence_band_eV": {"HSE06": 0.16, "screened hybrid": 0.43, "r²SCAN+rVV10": 0.02, "rev-vdW-DF2": -0.01, "r²SCAN+rVV10 with spin–orbit coupling": -0.23}, "below_the_conduction_band_eV": {"HSE06": 1.91, "screened hybrid": 2.15, "r²SCAN+rVV10": 1.68, "rev-vdW-DF2": 1.61, "r²SCAN+rVV10 with spin–orbit coupling": 1.64}}, {"transition": "(0/-1)", "from_the_vacuum_eV": {"HSE06": -4.56, "screened hybrid": -4.59, "r²SCAN+rVV10": -4.58, "rev-vdW-DF2": -4.57, "r²SCAN+rVV10 with spin–orbit coupling": -4.49}, "above_the_valence_band_eV": {"HSE06": 0.91, "screened hybrid": 1.18, "r²SCAN+rVV10": 0.76, "rev-vdW-DF2": 0.74, "r²SCAN+rVV10 with spin–orbit coupling": 0.6}, "below_the_conduction_band_eV": {"HSE06": 1.16, "screened hybrid": 1.4, "r²SCAN+rVV10": 0.94, "rev-vdW-DF2": 0.86, "r²SCAN+rVV10 with spin–orbit coupling": 0.81}}, {"transition": "(-1/-2)", "from_the_vacuum_eV": {"HSE06": -3.54, "screened hybrid": -3.57, "r²SCAN+rVV10": -3.57, "rev-vdW-DF2": -3.64, "r²SCAN+rVV10 with spin–orbit coupling": -3.55}, "above_the_valence_band_eV": {"HSE06": 1.94, "screened hybrid": 2.2, "r²SCAN+rVV10": 1.78, "rev-vdW-DF2": 1.67, "r²SCAN+rVV10 with spin–orbit coupling": 1.53}, "below_the_conduction_band_eV": {"HSE06": 0.14, "screened hybrid": 0.38, "r²SCAN+rVV10": -0.08, "rev-vdW-DF2": -0.08, "r²SCAN+rVV10 with spin–orbit coupling": -0.12}}], "agreement_of_the_methods": "HSE06, r²SCAN+rVV10 and rev-vdW-DF2 agree on the sign of the formation energy from the elements, and span 1.00 eV, or 16% of the largest. HSE06, screened hybrid, r²SCAN+rVV10 and rev-vdW-DF2 agree on its charge at mid-gap, though a level lies close to there. From the vacuum, the 4 functionals' (+1/0) levels span 0.03 eV, or 1% of HSE06's gap. From the vacuum, the 4 functionals' (0/-1) levels span 0.03 eV, or 1% of HSE06's gap. From the vacuum, the 4 functionals' (-1/-2) levels span 0.10 eV, or 5% of HSE06's gap.", "states": [{"charge": 1, "method": "HSE06", "net_spin_μB": 0, "structure": "One K lies 0.23 Å along the normal from a site of W, with 6 Se at 2.81 (×3) and 2.89 (×3) Å and 6 W at 3.49 Å.", "Bader_charges_e": ["K +0.66"], "one_electron_levels_in_the_gap_eV": {"HSE06": ["0.74 (×2): empty, 66% on W, 31% on Se", "1.16: empty, 53% on W, 43% on Se", "1.73: empty, 70% on W, 29% on Se"], "r²SCAN+rVV10 with spin–orbit coupling": ["0.13 (×2): empty", "0.32 (×2): empty", "0.58 (×2): empty", "1.12 (×2): empty"]}, "charge_correction_eV": 0.69, "nearest_atoms": ["K 0.00 0.00 -0.30", "Se -1.89 -1.09 1.61", "Se 0.00 2.18 1.61", "Se 1.88 -1.09 1.61", "Se 0.00 2.35 -1.83", "Se 2.03 -1.18 -1.83", "Se -2.04 -1.17 -1.82", "W -3.48 -0.12 -0.05", "W -1.64 3.07 -0.06", "W 1.84 -2.95 -0.05", "W 3.48 -0.12 -0.05", "W 1.63 3.07 -0.05", "W -1.85 -2.95 -0.05"]}, {"charge": 0, "method": "HSE06", "net_spin_μB": 1, "structure": "One K lies on a site of W, with 6 Se at 2.83 Å and 6 W at 3.46 (×4) and 3.47 (×2) Å.", "largest_moments_μB": ["W 0.32", "W 0.31", "W 0.12", "W 0.11", "W 0.05"], "Bader_charges_e": ["K +0.65"], "one_electron_levels_in_the_gap_eV": {"HSE06": ["0.27: up, filled, 67% on W, 31% on Se", "0.78: up, empty, 65% on W, 32% on Se", "1.13: up, empty, 52% on W, 45% on Se", "1.75: up, empty, 70% on W, 29% on Se", "0.87: down, empty, 66% on W, 31% on Se", "1.03: down, empty, 65% on W, 31% on Se", "1.41: down, empty, 57% on W, 40% on Se", "2.00: down, empty, 64% on W, 36% on Se"], "r²SCAN+rVV10 with spin–orbit coupling": ["0.05: filled", "0.30: empty", "0.35: empty", "0.51: empty", "0.58: empty", "0.79: empty", "1.15: empty", "1.37: empty"]}, "nearest_atoms": ["K 0.00 0.00 -0.01", "Se -1.93 -1.13 1.72", "Se 1.93 -1.14 1.72", "Se -1.94 -1.14 -1.72", "Se 1.94 -1.14 -1.73", "Se 0.00 2.26 -1.73", "Se 0.00 2.25 1.72", "W -1.78 -2.97 0.00", "W 1.78 -2.97 0.00", "W -3.45 -0.15 0.00", "W 3.45 -0.16 0.00", "W 1.63 3.06 0.00", "W -1.64 3.06 0.00"]}, {"charge": -1, "method": "HSE06", "net_spin_μB": 2, "structure": "One K lies on a site of W, with 6 Se at 2.83 Å and 6 W at 3.45 Å.", "largest_moments_μB": ["W 0.30", "W 0.30", "W 0.29", "W 0.29", "W 0.28", "W 0.28", "W 0.06"], "Bader_charges_e": ["K +0.65"], "one_electron_levels_in_the_gap_eV": {"HSE06": ["0.40 (×2): up, filled, 65% on W, 32% on Se", "1.08: up, empty, 49% on W, 48% on Se", "1.71: up, empty, 71% on W, 28% on Se", "1.24 (×2): down, empty, 66% on W, 31% on Se", "1.62: down, empty, 57% on W, 40% on Se"], "r²SCAN+rVV10 with spin–orbit coupling": ["0.06: filled", "0.29: filled", "0.55: empty", "0.60: empty", "0.69: empty", "0.96: empty", "1.18: empty"]}, "charge_correction_eV": 0.77, "nearest_atoms": ["K 0.00 0.00 0.00", "Se 0.00 2.24 -1.72", "Se -1.95 -1.12 -1.72", "Se 1.94 -1.12 -1.72", "Se 0.00 2.25 1.72", "Se 1.94 -1.12 1.73", "Se -1.95 -1.12 1.72", "W 1.81 -2.93 0.00", "W 3.45 -0.10 0.00", "W -1.63 3.04 0.00", "W 1.63 3.04 0.00", "W -3.45 -0.11 0.00", "W -1.82 -2.93 0.00"], "next_states_found": [{"higher_by_eV": {"HSE06": 0.05}, "net_spin_μB": 0, "structure": "One K lies on a site of W, with 6 Se at 2.83 Å and 6 W at 3.44 (×3) and 3.46 (×3) Å. Its moments are opposed (a broken-symmetry state), so this isn't a true gap between multiplets."}, {"higher_by_eV": {"HSE06": 0.23}, "net_spin_μB": 0, "structure": "One K lies 0.10 Å sideways from a site of W, with 6 Se at 2.81 (×4) and 2.83 (×2) Å and 6 W at 3.39 (×2), 3.46 (×2) and 3.48 (×2) Å."}]}, {"charge": -2, "method": "HSE06", "net_spin_μB": 1, "structure": "One K lies on a site of W, with 6 Se at 2.82 Å and 6 W at 3.42 (×2), 3.44 (×2) and 3.46 (×2) Å.", "largest_moments_μB": ["W 0.36", "W 0.36", "W 0.35", "W 0.34", "W -0.30", "W -0.30", "W 0.05"], "Bader_charges_e": ["K +0.64"], "one_electron_levels_in_the_gap_eV": {"HSE06": ["0.49: up, filled, 62% on W, 35% on Se", "0.67: up, filled, 59% on W, 38% on Se", "1.50: up, empty, 58% on W, 39% on Se", "1.94: up, empty, 65% on W, 34% on Se", "0.59: down, filled, 60% on W, 37% on Se", "1.42: down, empty, 66% on W, 31% on Se", "1.70: down, empty, 58% on W, 39% on Se"], "r²SCAN+rVV10 with spin–orbit coupling": ["0.27: filled", "0.40: filled", "0.49: filled", "0.81: empty", "0.89: empty", "1.05: empty"]}, "charge_correction_eV": 3.06, "nearest_atoms": ["K 0.00 0.00 -0.01", "Se -0.03 2.23 1.73", "Se -1.95 -1.08 1.73", "Se -0.04 2.23 -1.73", "Se -1.95 -1.09 -1.73", "Se 1.92 -1.11 -1.75", "Se 1.92 -1.11 1.74", "W 1.78 -2.92 0.00", "W 3.42 -0.09 0.00", "W -1.68 3.02 0.00", "W -3.46 -0.06 0.00", "W -1.84 -2.90 0.00", "W 1.59 3.05 0.00"], "next_states_found": [{"higher_by_eV": {"HSE06": 0.05}, "net_spin_μB": 3, "structure": "One K lies on a site of W, with 6 Se at 2.83 Å and 6 W at 3.44 Å."}]}], "run_times": ["r²SCAN+rVV10 single point in our DFT code (48 atoms): 18 s on 4 vCPUs (AMD EPYC).", "r²SCAN+rVV10 rough relaxations of the search, up to eight in turn, in our DFT code, 20 runs (48 atoms): 74 to 1,789 s each on 4 vCPUs (AMD EPYC 9755).", "relaxations with a learned potential, and not DFT (48 atoms): 10 s on one shared H100.", "r²SCAN+rVV10 single point in our DFT code, 6 runs (108 atoms): 36 to 165 s each on 16 vCPUs (AMD EPYC, AMD EPYC 9755, Intel Xeon 6975P-C).", "r²SCAN+rVV10 relaxation in our DFT code, 12 runs (108 atoms): 127 to 731 s each on 16 vCPUs (AMD EPYC 9755, Intel Xeon Platinum 8488C).", "HSE06 single point in our DFT code (108 atoms): 14 s on one H200.", "HSE06 relaxation in our DFT code, 10 runs (108 atoms): 12 to 34 s each on one H100.", "HSE06 search for a lower electronic state in our DFT code, 4 runs (108 atoms): 44 to 52 s each on one H100.", "r²SCAN+rVV10 search for a lower electronic state in our DFT code, 5 runs (108 atoms): 429 to 1,485 s each on 16 vCPUs (AMD EPYC 9755, Intel Xeon 6975P-C).", "screened hybrid single point in our DFT code (108 atoms): 24 s on one H100.", "screened hybrid single point with a search for a lower electronic state in our DFT code, 4 runs (108 atoms): 46 to 118 s each on one H100.", "rev-vdW-DF2 single point in our DFT code (108 atoms): 27 s on 16 vCPUs (AMD EPYC).", "rev-vdW-DF2 relaxation with a search for a lower electronic state in our DFT code, 4 runs (108 atoms): 140 to 376 s each on 16 vCPUs (AMD EPYC 9755, Intel Xeon Platinum 8488C).", "r²SCAN+rVV10 spin–orbit single point in our DFT code (108 atoms): 14 s on one H100.", "r²SCAN+rVV10 spin–orbit single point with a search for a lower electronic state in our DFT code, 4 runs (108 atoms): 27 to 276 s each on one H100."]}